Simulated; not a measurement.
{"formula": "CsKInCl3", "space_group": "C2/m", "property": "Bader charges", "method": {"name": "r²SCAN+rVV10, with Bader's analysis of the density", "program": "our DFT code", "known_error": "In our tests on over 100 crystals, our DFT code's and VASP's mean charges of an element differed by 0.01 e in the median, and by about 0.3 e at most, in perchlorates, where our DFT code's match a calculation with all the electrons."}, "notes": ["Sites are numbered by element in the order of the structure's list, and are given only where an element's atoms differ by 0.05 e or more.", "A Bader charge is not an oxidation state: in a salt it's usually smaller, and in an alloy it also counts how the atoms share the space.", "Our own script averages the atoms' charges, and gives any maximum of the density on a bond between two like atoms of a non-metal or metalloid to those atoms.", "The remaining notes are on the crystal's structure and ground state.", "The gap of a halide in r²SCAN+rVV10 is typically 25 to 35% too narrow, by our tests."], "caution": "The crystal's structure or ground state is in some doubt; see the notes after the results.", "values": {"mean_charges_e": {"Cs": 0.86, "K": 0.85, "In": 0.68, "Cl": -0.8}, "charges_of_unlike_sites_e": {"Cl1": -0.73, "Cl2": -0.82, "Cl3": -0.84}, "mean_basin_volumes_Å3": {"Cs": 38.9, "K": 22.5, "In": 32.6, "Cl": 36.1}}, "structure": {"cell": {"a": 19.543, "b": 4.383, "c": 10.151, "beta": 108.32}, "sites": [["Cs", "4i", 0.1583, 0, 0.0722], ["K", "4i", 0.1631, 0, 0.5584], ["In", "4i", 0.5083, 0, 0.3334], ["Cl", "4i", -0.0051, 0, 0.8308], ["Cl", "4i", 0.3495, 0, 0.2182], ["Cl", "4i", 0.326, 0, 0.6566]], "relaxed_in": "r²SCAN+rVV10", "starting_structure": "a calculated one from the Alexandria database"}, "ground_state": {"method": "r²SCAN+rVV10", "program": "our DFT code", "energy_above_hull_meV_per_atom": 117, "magnetic_order": "none"}, "notes_on_the_results": {"notes": ["The basins leave out 2% of the cell, where the density is under 0.001 electrons per bohr³.", "The remaining notes are on the crystal's structure and ground state.", "The crystal's relaxation moved far from the starting structure."]}, "run_times": {"this_property": ["Our DFT code, r²SCAN+rVV10 single point with Bader charges (12 atoms, 96 k-points): 11 s on 16 vCPUs (Intel Xeon)."]}}